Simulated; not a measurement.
{"series": "Guests in place of Al at the coincidence interface of Al3Sc(111) with Ti-terminated TiN(111)", "what_changes": "the guest", "about": "These values are gathered from the members' own records, and the series may have further members that aren't given here. A pair of members is compared in the methods that have both. The methods disagree on it if two put it in opposite orders, each by more than any stated margin, and it's otherwise too close to tell if one is within that margin. Signs are counted likewise. A percentage is null where the mean size is within the margin. Agreement between methods doesn't show that they're right.", "quantities": [{"quantity": "segregation energy, in eV: the guest's lowest form at the interface less its lowest in the bulk, so negative where it's bound", "methods_and_checks": [{"for": ["Si in place of Al", "P in place of Al", "S in place of Al", "Cl in place of Al", "Sc in place of Al", "Ti in place of Al", "Cu in place of Al", "Ru in place of Al"], "about": "r²SCAN relaxations, from a learned potential's search, with the other methods as single points on those structures, scaled to their own lattices. They're at 0 K, with one guest in a small periodic cell. A guest is kept to its named sort of site, in the bulk too, though it may prefer another. In our tests on 6 cases at interfaces, twice the area moved the lowest segregation energy by 0.04 eV on average (8% of the mean size, and at most 0.11 eV), and the change in the work of separation by 0.07 eV on average (8% of the mean size, and at most 0.18 eV). Harder searches on other potentials found a form over 0.05 eV lower, in the bulk or at the interface, in none of 20 random cases, and on the faces in 4 of 20. None of those tests had a compound wire or SiO2. Too few measurements could be compared to pass or fail our segregation energies at interfaces. Against the only one, a loosely measured enthalpy at Al's interface with Al₂O₃, r²SCAN bound the guest too weakly, by 57% of the measured size."}, {"for": ["Mn in place of Al", "Co in place of Al"], "about": "r²SCAN relaxations, from a learned potential's search, with the other methods as single points on those structures, scaled to their own lattices. They're at 0 K, with one guest in a small periodic cell. A guest is kept to its named sort of site, in the bulk too, though it may prefer another. In our tests on 6 cases at interfaces, twice the area moved the lowest segregation energy by 0.04 eV on average (8% of the mean size, and at most 0.11 eV), and the change in the work of separation by 0.07 eV on average (8% of the mean size, and at most 0.18 eV). Harder searches on other potentials found a form over 0.05 eV lower, in the bulk or at the interface, in none of 20 random cases, and on the faces in 4 of 20. None of those tests had a compound wire or SiO2. Too few measurements could be compared to pass or fail our segregation energies at interfaces. Against the only one, a loosely measured enthalpy at Al's interface with Al₂O₃, r²SCAN bound the guest too weakly, by 57% of the measured size."}], "members": [{"member": "Si in place of Al", "r²SCAN": -0.37, "PBEsol": -0.35, "RPBE": -0.34}, {"member": "P in place of Al", "r²SCAN": -0.67, "PBEsol": -0.62, "RPBE": -0.59}, {"member": "S in place of Al", "r²SCAN": -0.81, "PBEsol": -0.8, "RPBE": -0.7}, {"member": "Cl in place of Al", "r²SCAN": -0.53, "PBEsol": -0.54, "RPBE": -0.36}, {"member": "Sc in place of Al", "r²SCAN": -0.11, "PBEsol": -0.08, "RPBE": -0.06}, {"member": "Ti in place of Al", "r²SCAN": -0.05, "PBEsol": 0.0, "RPBE": 0.0}, {"member": "Mn in place of Al", "r²SCAN": 0.1, "PBEsol": 0.2, "RPBE": 0.18}, {"member": "Co in place of Al", "r²SCAN": 0.16, "PBEsol": 0.3, "RPBE": 0.27}, {"member": "Cu in place of Al", "r²SCAN": 0.21, "PBEsol": 0.22, "RPBE": 0.21}, {"member": "Ru in place of Al", "r²SCAN": 0.27, "PBEsol": 0.29, "RPBE": 0.3}], "agreement": {"margin": 0.05, "PBEsol against r²SCAN": {"on_each_member's_sign": {"agree": 9, "disagree": 0, "too_close_to_tell": 1}, "on_each_pair's_order": {"agree": 42, "disagree": 0, "too_close_to_tell": 3}, "mean_difference": 0.042, "mean_absolute_difference_as_percent_of_the_mean_size": 13.4, "mean_absolute_difference_in_changes_between_members_as_percent_of_their_mean_size": 11.0}, "RPBE against r²SCAN": {"on_each_member's_sign": {"agree": 9, "disagree": 0, "too_close_to_tell": 1}, "on_each_pair's_order": {"agree": 41, "disagree": 0, "too_close_to_tell": 4}, "mean_difference": 0.071, "mean_absolute_difference_as_percent_of_the_mean_size": 21.6, "mean_absolute_difference_in_changes_between_members_as_percent_of_their_mean_size": 12.5}}}, {"quantity": "change in the ideal work of separation, in eV for each guest, when the interface is parted into two free faces, with the guest on the face of the wire", "methods_and_checks": [{"for": ["Si in place of Al", "P in place of Al", "S in place of Al", "Cl in place of Al", "Sc in place of Al", "Ti in place of Al", "Cu in place of Al", "Ru in place of Al"], "about": "r²SCAN relaxations, from a learned potential's search, with the other methods as single points on those structures, scaled to their own lattices. They're at 0 K, with one guest in a small periodic cell. A guest is kept to its named sort of site, in the bulk too, though it may prefer another. In our tests on 6 cases at interfaces, twice the area moved the lowest segregation energy by 0.04 eV on average (8% of the mean size, and at most 0.11 eV), and the change in the work of separation by 0.07 eV on average (8% of the mean size, and at most 0.18 eV). Harder searches on other potentials found a form over 0.05 eV lower, in the bulk or at the interface, in none of 20 random cases, and on the faces in 4 of 20. None of those tests had a compound wire or SiO2. This sort missed its lab check, of the sign of a guest's effect on adhesion. With the guest in the lowest form that counted on either face, r²SCAN (in some cases r²SCAN+rVV10) had the right sign in 12 of 13 cases where it lowers a measured adhesion, and in 6 of 11 where it raises one (3 of 11 before we found values on oxides' faces unsound, and stopped counting them). With the guest kept on the wire's face those were 9 of 13 and 9 of 11. Most of the measurements are loose, and a bare face can be far more reactive than a real one."}, {"for": ["Mn in place of Al"], "about": "r²SCAN relaxations, from a learned potential's search, with the other methods as single points on those structures, scaled to their own lattices. They're at 0 K, with one guest in a small periodic cell. A guest is kept to its named sort of site, in the bulk too, though it may prefer another. In our tests on 6 cases at interfaces, twice the area moved the lowest segregation energy by 0.04 eV on average (8% of the mean size, and at most 0.11 eV), and the change in the work of separation by 0.07 eV on average (8% of the mean size, and at most 0.18 eV). Harder searches on other potentials found a form over 0.05 eV lower, in the bulk or at the interface, in none of 20 random cases, and on the faces in 4 of 20. None of those tests had a compound wire or SiO2. This sort missed its lab check, of the sign of a guest's effect on adhesion. With the guest in the lowest form that counted on either face, r²SCAN (in some cases r²SCAN+rVV10) had the right sign in 12 of 13 cases where it lowers a measured adhesion, and in 6 of 11 where it raises one (3 of 11 before we found values on oxides' faces unsound, and stopped counting them). With the guest kept on the wire's face those were 9 of 13 and 9 of 11. Most of the measurements are loose, and a bare face can be far more reactive than a real one."}], "members": [{"member": "Si in place of Al", "note": "In r²SCAN, PBEsol and RPBE, on the faces, the cell without the guest is magnetic, and the guest can change its moments. The clean Al3Sc parts more easily within itself, so this isn't where the joint would break, and its own atoms may also gain by staying on the other face.", "r²SCAN": -0.19, "PBEsol": -0.13, "RPBE": -0.16}, {"member": "P in place of Al", "note": "In r²SCAN, PBEsol and RPBE, on the faces, the cell without the guest is magnetic, and the guest can change its moments. The clean Al3Sc parts more easily within itself, so this isn't where the joint would break, and its own atoms may also gain by staying on the other face.", "r²SCAN": -0.58, "PBEsol": -0.47, "RPBE": -0.5}, {"member": "S in place of Al", "note": "In r²SCAN, PBEsol and RPBE, on the faces, the cell without the guest is magnetic, and the guest can change its moments. The clean Al3Sc parts more easily within itself, so this isn't where the joint would break, and its own atoms may also gain by staying on the other face.", "r²SCAN": -1.35, "PBEsol": -0.86, "RPBE": -1.25}, {"member": "Cl in place of Al", "note": "In r²SCAN, PBEsol and RPBE, on the faces, the cell without the guest is magnetic, and the guest can change its moments. The clean Al3Sc parts more easily within itself, so this isn't where the joint would break, and its own atoms may also gain by staying on the other face.", "r²SCAN": -2.84, "PBEsol": -2.29, "RPBE": -2.68}, {"member": "Sc in place of Al", "note": "In r²SCAN, PBEsol and RPBE, on the faces, the cell without the guest is magnetic, and the guest can change its moments. The clean Al3Sc parts more easily within itself, so this isn't where the joint would break, and its own atoms may also gain by staying on the other face.", "r²SCAN": -0.58, "PBEsol": -0.41, "RPBE": -0.38}, {"member": "Ti in place of Al", "note": "In r²SCAN, PBEsol and RPBE, on the faces, the cell without the guest is magnetic, and the guest can change its moments. The clean Al3Sc parts more easily within itself, so this isn't where the joint would break, and its own atoms may also gain by staying on the other face.", "r²SCAN": 0.06, "PBEsol": 0.01, "RPBE": 0.07}, {"member": "Mn in place of Al", "r²SCAN": 0.13, "PBEsol": 0.12, "RPBE": 0.15}, {"member": "Cu in place of Al", "note": "In r²SCAN, PBEsol and RPBE, on the faces, the cell without the guest is magnetic, and the guest can change its moments. The clean Al3Sc parts more easily within itself, so this isn't where the joint would break, and its own atoms may also gain by staying on the other face.", "r²SCAN": 0.27, "PBEsol": 0.24, "RPBE": 0.26}, {"member": "Ru in place of Al", "note": "In r²SCAN, PBEsol and RPBE, on the faces, the cell without the guest is magnetic, and the guest can change its moments. The clean Al3Sc parts more easily within itself, so this isn't where the joint would break, and its own atoms may also gain by staying on the other face.", "r²SCAN": 0.15, "PBEsol": 0.13, "RPBE": 0.18}], "agreement": {"margin": 0.05, "PBEsol against r²SCAN": {"on_each_member's_sign": {"agree": 8, "disagree": 0, "too_close_to_tell": 1}, "on_each_pair's_order": {"agree": 34, "disagree": 0, "too_close_to_tell": 2}, "mean_difference": 0.141, "mean_absolute_difference_as_percent_of_the_mean_size": 24.2, "mean_absolute_difference_in_changes_between_members_as_percent_of_their_mean_size": 23.5}, "RPBE against r²SCAN": {"on_each_member's_sign": {"agree": 9, "disagree": 0}, "on_each_pair's_order": {"agree": 34, "disagree": 0, "too_close_to_tell": 2}, "mean_difference": 0.0689, "mean_absolute_difference_as_percent_of_the_mean_size": 10.4, "mean_absolute_difference_in_changes_between_members_as_percent_of_their_mean_size": 7.9}}}, {"quantity": "change in the ideal work of separation, in eV for each guest, when the interface is parted into two free faces, with the guest on the face of the other material", "methods_and_checks": ["r²SCAN relaxations, from a learned potential's search, with the other methods as single points on those structures, scaled to their own lattices. They're at 0 K, with one guest in a small periodic cell. A guest is kept to its named sort of site, in the bulk too, though it may prefer another. In our tests on 6 cases at interfaces, twice the area moved the lowest segregation energy by 0.04 eV on average (8% of the mean size, and at most 0.11 eV), and the change in the work of separation by 0.07 eV on average (8% of the mean size, and at most 0.18 eV). Harder searches on other potentials found a form over 0.05 eV lower, in the bulk or at the interface, in none of 20 random cases, and on the faces in 4 of 20. None of those tests had a compound wire or SiO2. This sort missed its lab check, of the sign of a guest's effect on adhesion. With the guest in the lowest form that counted on either face, r²SCAN (in some cases r²SCAN+rVV10) had the right sign in 12 of 13 cases where it lowers a measured adhesion, and in 6 of 11 where it raises one (3 of 11 before we found values on oxides' faces unsound, and stopped counting them). With the guest kept on the wire's face those were 9 of 13 and 9 of 11. Most of the measurements are loose, and a bare face can be far more reactive than a real one."], "members": [{"member": "Si in place of Al", "note": "In r²SCAN, PBEsol and RPBE, on the faces, the cell without the guest is magnetic, and the guest can change its moments. The clean Al3Sc parts more easily within itself, so this isn't where the joint would break, and its own atoms may also gain by staying on the other face.", "r²SCAN": 0.78, "PBEsol": 0.94, "RPBE": 0.67}, {"member": "P in place of Al", "note": "In r²SCAN, PBEsol and RPBE, on the faces, the cell without the guest is magnetic, and the guest can change its moments. The clean Al3Sc parts more easily within itself, so this isn't where the joint would break, and its own atoms may also gain by staying on the other face.", "r²SCAN": -0.6, "PBEsol": -0.34, "RPBE": -0.65}, {"member": "S in place of Al", "note": "In r²SCAN, PBEsol and RPBE, on the faces, the cell without the guest is magnetic, and the guest can change its moments. The clean Al3Sc parts more easily within itself, so this isn't where the joint would break, and its own atoms may also gain by staying on the other face.", "r²SCAN": -2.31, "PBEsol": -1.88, "RPBE": -2.16}, {"member": "Cl in place of Al", "note": "In r²SCAN, PBEsol and RPBE, on the faces, the cell without the guest is magnetic, and the guest can change its moments. The clean Al3Sc parts more easily within itself, so this isn't where the joint would break, and its own atoms may also gain by staying on the other face.", "r²SCAN": -3.53, "PBEsol": -3.18, "RPBE": -3.35}], "agreement": {"margin": 0.05, "all methods": {"on_each_member's_sign": {"agree": 4, "disagree": 0}, "on_each_pair's_order": {"agree": 6, "disagree": 0}}, "PBEsol against r²SCAN": {"on_each_member's_sign": {"agree": 4, "disagree": 0}, "on_each_pair's_order": {"agree": 6, "disagree": 0}, "mean_difference": 0.3, "mean_absolute_difference_as_percent_of_the_mean_size": 16.6, "mean_absolute_difference_in_changes_between_members_as_percent_of_their_mean_size": 6.1}, "RPBE against r²SCAN": {"on_each_member's_sign": {"agree": 4, "disagree": 0}, "on_each_pair's_order": {"agree": 6, "disagree": 0}, "mean_difference": 0.0425, "mean_absolute_difference_as_percent_of_the_mean_size": 6.8, "mean_absolute_difference_in_changes_between_members_as_percent_of_their_mean_size": 7.3}}}]}